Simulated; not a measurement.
{"formula": "NiMnSe2", "space_group": "P4/mmm", "property": "Bader charges", "method": {"name": "r²SCAN+rVV10, with Bader's analysis of the density", "program": "our DFT code", "known_error": "In our tests on over 100 crystals, our DFT code's and VASP's mean charges of an element differed by 0.01 e in the median, and by about 0.3 e at most, in perchlorates, where our DFT code's match a calculation with all the electrons."}, "notes": ["Sites are numbered by element in the order of the structure's list, and are given only where an element's atoms differ by 0.05 e or more.", "A Bader charge is not an oxidation state: in a salt it's usually smaller, and in an alloy it also counts how the atoms share the space.", "Our own script averages the atoms' charges, and gives any maximum of the density on a bond between two like atoms of a non-metal or metalloid to those atoms.", "Electrons between the atoms, as in an electride, count as an atom's unless the density has a maximum there.", "The remaining notes are on the crystal's structure and ground state.", "Without a U, r²SCAN+rVV10 can turn an insulating sulfide or selenide with moments into a metal, as r²SCAN did GaV₄S₈ in our tests, though most such metals had no gap in HSE06 either.", "r²SCAN+rVV10 can give a metal moments that are too large, or that the real one lacks, and can choose the wrong order."], "caution": "The crystal's structure or ground state is in some doubt; see the notes after the results.", "values": {"mean_charges_e": {"Ni": 0.71, "Mn": 1.17, "Se": -0.94}, "charges_of_unlike_sites_e": {"Se1": -1.01, "Se2": -0.87}, "mean_basin_volumes_Å3": {"Ni": 12.1, "Mn": 11.3, "Se": 24.0}}, "structure": {"cell": {"a": 3.696, "c": 5.229}, "sites": [["Ni", "1a", 0, 0, 0], ["Mn", "1d", 0.5, 0.5, 0.5], ["Se", "1b", 0, 0, 0.5], ["Se", "1c", 0.5, 0.5, 0]], "relaxed_in": "r²SCAN+rVV10", "starting_structure": "a calculated one from the Alexandria database"}, "ground_state": {"method": "r²SCAN+rVV10", "program": "our DFT code", "energy_above_hull_meV_per_atom": 92, "magnetic_order": "antiferromagnetic"}, "notes_on_the_results": {"notes": ["The remaining notes are on the crystal's structure and ground state.", "The crystal's relaxation moved far from the starting structure.", "The crystal's relaxation began in space group P4mm with 4 atoms in the primitive cell, and ended within 0.03 Å of the higher symmetry of space group P4/mmm.", "The crystal's strongest bonds, judged by their lengths, formed layers before its relaxation, and now form a three-dimensional network.", "Another structure of this formula, one from the Materials Project in space group P-3m1, lies 87 meV per atom below the crystal.", "In its magnetic order, a distortion strains the crystal by up to 0.7%, which is averaged out in the structure that is given."]}, "run_times": {"this_property": ["Our DFT code, r²SCAN+rVV10 single point with Bader charges (8 atoms, 616 k-points, spin-polarised): 29 s on 16 vCPUs (AMD EPYC)."]}}